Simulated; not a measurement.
{"formula": "ZrFe3", "space_group": "P6_3/mmc", "property": "Bader charges", "method": {"name": "r²SCAN, with Bader's analysis of the density", "program": "our DFT code", "known_error": "In our tests on over 100 crystals, our DFT code's and VASP's mean charges of an element differed by 0.01 e in the median, and by about 0.3 e at most, in perchlorates, where our DFT code's match a calculation with all the electrons."}, "notes": ["Sites are numbered by element in the order of the structure's list, and are given only where an element's atoms differ by 0.05 e or more.", "A Bader charge is not an oxidation state: in a salt it's usually smaller, and in an alloy it also counts how the atoms share the space.", "Our own script averages the atoms' charges, and gives any maximum of the density on a bond between two like atoms of a non-metal or metalloid to those atoms.", "Electrons between the atoms, as in an electride, count as an atom's unless the density has a maximum there.", "The remaining notes are on the crystal's structure and ground state.", "r²SCAN puts the magnetic metals Cr, Fe and Co too low in energy beside many of their compounds, so one that has been made can seem unstable, most of all where that element is among its competing phases.", "r²SCAN can give a metal moments that are too large, or that the real one lacks, and can choose the wrong order."], "structure": {"cell": {"a": 4.97, "c": 16.04}, "sites": [["Zr", "2c", "1/3", "2/3", 0.25], ["Zr", "4f", "1/3", "2/3", 0.0373], ["Fe", "2a", 0, 0, 0], ["Fe", "2b", 0, 0, 0.25], ["Fe", "2d", "1/3", "2/3", 0.75], ["Fe", "12k", 0.1673, 0.3346, 0.6253]], "relaxed_in": "r²SCAN", "starting_structure": "a calculated one from the Alexandria database"}, "values": {"mean_charges_e": {"Zr": 1.44, "Fe": -0.48}, "charges_of_unlike_sites_e": {"Zr1": 1.57, "Zr2": 1.37, "Fe1": -0.63, "Fe2": -0.36, "Fe3": -0.37, "Fe4": -0.49}, "mean_basin_volumes_Å3": {"Zr": 14.5, "Fe": 14.2}}, "ground_state": {"method": "r²SCAN", "program": "our DFT code", "energy_above_hull_meV_per_atom": 24, "magnetic_order": "ferrimagnetic"}, "run_times": {"this_property": ["Our DFT code, r²SCAN single point with Bader charges (24 atoms, 300 k-points, spin-polarised): 37 s on 16 vCPUs (AMD EPYC)."]}}